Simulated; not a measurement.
{"formula": "Ti2Cr3Si", "space_group": "P6_3/mmc", "property": "orbital make-up of the electronic states", "method": {"name": "r²SCAN, with Löwdin's projections of the states", "program": "our DFT code", "known_error": "In our tests on 61 crystals, our DFT code and VASP agreed within 0.05 eV on a centre and 1 point on a share nine times in ten, but another choice of orbitals often changes a share by 10 to 60% of itself, and typically moves a centre by 0.1 eV, or by 0.3 for an early metal's d and 0.7 for a metal's p."}, "notes": ["Our DFT code projects the states on free atoms' orbitals, made orthogonal by Löwdin's method, and our own script averages over energy, so counts and shares are approximate.", "A shell's centre is the mean energy of the middle 80% of its filled states, over all its element's atoms, and its marks are the means around their 10% and 90% points. Its count includes its share of the bonds, so a formally empty shell has one too.", "Energies are from the Fermi level, and states are counted down to −17 eV. A shell may have gaps between its marks, so its centre is a mean and needn't be a level. Weight in a distant band can pull a mark far out, and the centre too.", "Densities of states are of both spins, and are converged to about 5%, except beside narrow peaks and in dips. Those at the Fermi level are averaged over about 0.1 eV, so beside a steep edge they take in its tail.", "The rest of the states lies in shells that aren't named, such as most elements' outer s, or in no orbital, as between the atoms. Most metals' empty p shells aren't projected on, so their neighbours' counts and shares take in part of that weight.", "The remaining notes are on the crystal's structure and ground state.", "r²SCAN puts the magnetic metals Cr, Fe and Co too low in energy beside many of their compounds, so one that has been made can seem unstable, most of all where that element is among its competing phases."], "values": {"filled_shells": {"Ti 3d": {"electrons_per_atom": 2.9, "centre_eV": -1.41, "lower_mark_eV": -3.7, "upper_mark_eV": -0.3}, "Cr 3d": {"electrons_per_atom": 5.3, "centre_eV": -1.72, "lower_mark_eV": -3.7, "upper_mark_eV": -0.4}, "Si 3p": {"electrons_per_atom": 3.1, "centre_eV": -3.68, "lower_mark_eV": -5.3, "upper_mark_eV": -1.2}}, "states_at_the_fermi_level_per_eV_per_atom": 0.89, "mean_states_per_eV_per_atom_in_ranges_from_the_fermi_level": {"−1.5 to 0 eV": 1.32, "−0.3 to 0 eV": 1.07, "0 to 0.3 eV": 0.7, "0 to 1.5 eV": 0.79}, "shares_at_the_fermi_level_percent": {"Cr 3d": 46, "Ti 3d": 36, "Si 3p": 3, "the rest": 15}, "states_at_the_fermi_level_per_eV_per_atom_of_its_element": {"Ti 3d": 0.96, "Cr 3d": 0.81, "Si 3p": 0.17}}, "structure": {"cell": {"a": 4.772, "c": 8.036}, "sites": [["Ti", "4f", "1/3", "2/3", 0.0626], ["Cr", "6h", 0.827, 0.654, 0.25], ["Si", "2a", 0, 0, 0]], "relaxed_in": "r²SCAN", "starting_structure": "a calculated one from the Materials Project"}, "ground_state": {"method": "r²SCAN", "program": "our DFT code", "energy_above_hull_meV_per_atom": 140, "magnetic_order": "none"}, "notes_on_the_results": {"notes": ["Within 1.5 eV of the Fermi level the density of states, per eV and atom and averaged over about 0.1 eV, is highest (2.09) at the upper end of that range. Within 1.5 eV of the Fermi level it is lowest (0.37) at +0.55 eV."]}, "run_times": {"this_property": ["Our DFT code, r²SCAN single point with density of states (12 atoms, 405 k-points, 2,048-point k-mesh for the density of states): 14 s on 16 vCPUs (AMD EPYC)."]}}